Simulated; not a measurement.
{"formula": "CoBrF", "space_group": "C2/m", "property": "relaxed structure and formation energy", "method": {"name": "r²SCAN+U+rVV10 (U = 2.3 eV on Co)", "program": "dft", "known_error": "On oxides and halides with a U in our tests, it missed measured formation enthalpies by 0.03 eV per atom and volumes by 2% on average; but in 131 F-rich crystals, r²SCAN+rVV10, mostly without a U, made every volume smaller than the measured one, by 6% on average. Its competing phases and elements may have used any of our builds. Put on one zero, their energies agreed within 0.13 meV per atom in nine of ten, but about one magnetic run in fifty ended in another state."}, "notes": ["A learned potential took the relaxation's first steps, and DFT finished it. No distortion of lower symmetry was looked for, except any that an order of spins or orbitals brings, so the crystal may be unstable against one.", "The hull is built from a list of measured and predicted phases of these elements, in the same method. Most of those were relaxed by a learned potential and then loosely by DFT, which in a few left the potential's cell as it was.", "The energies of the metals with a U, and of O₂, F₂ and Cl₂, each have a shift that is fitted to measured formation enthalpies.", "In our tests on fluorides of Cr and Co, the method favoured the metal's higher valence by about 0.2 eV per metal atom, which bears on the energy above the hull.", "The formation energy is relative to Co's fitted energy, solid Br₂ and F₂'s fitted energy.", "Our list of phases has no other structure of this formula, so none was compared.", "Its gap is called direct or indirect in the zone of the magnetic cell, which is twice as large as the crystal's primitive cell and folds its bands.", "In our tests on five chlorides and bromides, the gap in r²SCAN with a U was up to 1.5 eV too narrow. We have tested no fluoride, whose gap may be several eV too narrow.", "r²SCAN+U+rVV10 can choose the wrong magnetic order, or give one to a crystal that really has none."], "caution": "Some of these results are doubtful; see the notes after them.", "structure": {"cell": {"a": 11.587, "b": 3.484, "c": 5.803, "beta": 110.23}, "sites": [["Co", "4i", 0.2517, 0, 0.2355], ["Br", "4i", 0.3938, 0, 0.6797], ["F", "4i", 0.1747, 0, 0.8617]], "relaxed_in": "r²SCAN+U+rVV10 (U = 2.3 eV on Co)", "before_relaxation": {"source": "a calculated one from the Alexandria database", "space_group": "C2/m", "cell": {"a": 13.068, "b": 3.522, "c": 5.849, "beta": 107.57}, "sites": [["Co", "4i", 0.2493, 0, 0.2346], ["Br", "4i", 0.3767, 0, 0.6646], ["F", "4i", 0.1825, 0, 0.8666]]}}, "values": {"formation_energy_eV_per_atom": -1.445, "energy_above_hull_meV_per_atom": 65, "band_gap_eV": 2.67, "gap_is_direct": false, "least_direct_gap_eV": 2.68, "density_g_per_cm3": 4.77, "volume_Å3_per_atom": 18.32, "magnetic_order": "antiferromagnetic", "kind_of_order_is_decided_in_this_method": true, "net_moment_μB_per_formula_unit": 0.0, "dimensions_of_bonding": 2, "is_polar": false, "nearest_neighbours_Å": {"Co–F": 2.04, "Co–Br": 2.53}, "neighbours": {"Co": "3 F (1 at 2.04 and 2 at 2.10 Å) and 3 Br (1 at 2.53 and 2 at 2.59 Å) [CoF₃Br₃ octahedron, angles 77 to 112°]", "Br": "3 Co (1 at 2.53 and 2 at 2.59 Å)", "F": "3 Co (1 at 2.04 and 2 at 2.10 Å)"}, "shortest_distances_of_other_pairs_Å": {"Co–Co": 3.23}, "lowest_mixture_of_other_formulas": [{"formula": "CoBr2", "space_group": "P-3m1", "share_of_atoms": 0.5, "formation_energy_eV_per_atom": -0.679, "structure_is_from": "the Materials Project"}, {"formula": "CoF2", "space_group": "P4_2/mnm", "share_of_atoms": 0.5, "formation_energy_eV_per_atom": -2.341, "structure_is_from": "the Materials Project"}], "energy_above_that_mixture_meV_per_atom": 65}, "notes_on_the_results": {"notes": ["Through its 3 Br and 3 F, Co shares edges with 6 Co.", "The strongest bonds, judged by their lengths, form layers, and the shortest contact between those is Br–F at 3.52 Å.", "Occupations of the d shells' natural orbitals, out of 1 for each spin, with U = 2.3 eV on Co: Co, majority 1.00 × 5 and minority 1.00 × 2, 0.11 × 2, 0.03.", "The electrons with a U may settle in several states, and this is the lowest that a search found in this cell."]}, "run_times": {"relaxation_and_ground_state": ["The learned potential PET-OMat, first guess at the structure, which DFT may not use (6 atoms): 8 s on 4 vCPUs (AMD EPYC).", "r²SCAN+U+rVV10 single point, 25 runs: from 7 s (6 atoms, 60 k-points, light settings) to 21 s (6 atoms, 160 k-points, spin-polarised, light settings) on 4 vCPUs (Intel Xeon), summing to 6.5 min.", "r²SCAN+U+rVV10 single point, 3 runs (12 atoms, spin-polarised, light settings): from 8 s (80 k-points) to 13 s (96 k-points) on 16 vCPUs (Intel Xeon), summing to 34 s.", "r²SCAN+U+rVV10 search for the lowest filling of the orbitals, 2 runs (spin-polarised, light settings): 32 s (12 atoms, 24 k-points) and 41 s (6 atoms, 30 k-points) on 4 vCPUs (Intel Xeon).", "r²SCAN+U+rVV10 relaxation, 6 runs (spin-polarised): from 8 s (6 atoms, 392 k-points, 2 steps) to 75 s (12 atoms, 240 k-points, 4 steps) on 16 vCPUs, summing to 2.5 min.", "r²SCAN+U+rVV10 single point with band energies, 2 runs (12 atoms, 240 k-points, spin-polarised): 16 s (bands at 90 k-points) and 20 s (bands at 22 k-points) on 16 vCPUs (Intel Xeon).", "Together these used 90 vCPU-minutes."]}}